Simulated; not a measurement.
{"material": "amorphous AlBO₃ on InAs", "family": "amorphous insulators on silicon, germanium and other cubic channels", "design": {"channel": "InAs", "host": "B", "guest": "Al", "share": 0.5, "nitrogen": 0}, "what": "one cell of amorphous AlBO₃", "formula": "Al26B26O78", "method": "Quenched from the melt with the learned potential PET-MAD, which also gave the vibrations, and relaxed with its cell in r²SCAN (our DFT code). The gap with vibrations is from one snapshot, so its difference from the gap at rest is noisy. A gap is at Γ. It passes over one filled level for every 20 anions, and up to as many empty ones that are spread over fewer than ten atoms. The optical permittivity is from r²SCAN in VASP.", "check_against_measurements": {"summary": "This method failed its check, against internal photoemission from one group on 12 channels and photoemission from seven groups on silicon. Between channels, a change in the insulator's conduction edge over the channel's valence edge was 0.68 eV off (root mean square), where 0.5 was allowed and predicting no change gives 0.70. A change of insulator was 0.69 eV off for electrons, against 0.64, and 0.87 for holes, against 0.92. Without silica, both were about twice as far off as predicting no change. Against internal photoemission, the conduction edges of insulators other than silica lay 0.5 eV too low on silicon, on average, and 0.5 eV too high on germanium. Barriers for holes were 0.7 eV too high on average, and Al₂O₃'s and HfO₂'s on silicon 0.9 to 2.3 eV too high. Nine of the alloy channels weren't compared, SiGe among them. The channel's gap, which the barrier for electrons subtracts, is unchecked, as are the density, the permittivity and the bonds.", "properties": {}}, "caveats": ["By our own rule, a cell is partly crystallised if its cations' strongest Bragg peak is over half a perfect crystal's. Glassy ones have 0.15 to 0.4 of it, and some lie between.", "The hybrid's gaps of these glasses can miss those of real films by about 2 eV either way. Silica's is 9.9 eV against a measured 8.9 (Afanas'ev and Stesmans, 2000)."], "quench_ps": 14.1, "partly_crystallised": false, "density_g_cm3": 2.239, "optical_permittivity_zz": 2.269, "gap_ev": {"r2scan": 5.013, "hse06": 6.128, "dielectric_dependent_pbe0": 8.807, "dielectric_dependent_pbe0_with_vibrations": 8.503}, "cations": {"Al": {"anions_around": 4.231, "median_bond_angstrom": 1.79}, "B": {"anions_around": 3.038, "median_bond_angstrom": 1.378}}, "largest_force_left_ev_angstrom": 0.046, "structure_from_learned_potential": {"lattice_angstrom": [[11.836, 0.0, 0.0], [0.0, 11.836, 0.0], [0.0, 0.0, 11.836]], "sites_fractional": [["Al", 0.8761, 0.6544, 0.4121], ["Al", 0.1158, 0.5401, 0.7943], ["B", 0.091, 0.2072, 0.2066], ["O", 0.4829, 0.7041, 0.8417], ["O", 0.9387, 0.2986, 0.7162], ["Al", 0.9175, 0.1659, 0.0412], ["B", 0.7353, 0.56, 0.2606], ["Al", 0.8166, 0.7313, 0.9564], ["O", 0.2718, 0.0846, 0.6442], ["O", 0.7547, 0.701, 0.4805], ["O", 0.7488, 0.3308, 0.2181], ["Al", 0.6046, 0.4363, 0.8987], ["O", 0.393, 0.3697, 0.0916], ["O", 0.7515, 0.2215, 0.7159], ["O", 0.4874, 0.1379, 0.7676], ["O", 0.5611, 0.8646, 0.2839], ["O", 0.8952, 0.6734, 0.059], ["B", 0.4579, 0.8191, 0.8517], ["B", 0.4822, 0.2519, 0.7989], ["O", 0.813, 0.6896, 0.8111], ["Al", 0.2143, 0.5059, 0.5312], ["O", 0.6414, 0.5046, 0.577], ["O", 0.5162, 0.9005, 0.0955], ["O", 0.6306, 0.5258, 0.7773], ["O", 0.3378, 0.6937, 0.6551], ["Al", 0.7741, 0.4031, 0.0875], ["O", 0.3437, 0.8373, 0.8655], ["O", 0.9659, 0.5438, 0.4825], ["O", 0.4236, 0.1351, 0.0783], ["B", 0.2891, 0.9398, 0.4339], ["O", 0.224, 0.6186, 0.8616], ["O", 0.1822, 0.9515, 0.8951], ["O", 0.5096, 0.6972, 0.4686], ["Al", 0.9864, 0.1637, 0.6385], ["O", 0.8398, 0.877, 0.9512], ["O", 0.5595, 0.2456, 0.3619], ["B", 0.188, 0.0446, 0.5751], ["O", 0.5375, 0.8966, 0.8385], ["O", 0.2969, 0.0188, 0.3497], ["Al", 0.8817, 0.2914, 0.2765], ["Al", 0.7287, 0.8077, 0.5866], ["O", 0.8135, 0.038, 0.0755], ["B", 0.5385, 0.8235, 0.1786], ["Al", 0.6308, 0.6091, 0.476], ["O", 0.9641, 0.0413, 0.9597], ["O", 0.6934, 0.0318, 0.7451], ["O", 0.7412, 0.0728, 0.5067], ["Al", 0.3861, 0.168, 0.6474], ["B", 0.9096, 0.9428, 0.6902], ["Al", 0.0438, 0.2853, 0.8298], ["O", 0.0595, 0.6651, 0.2312], ["Al", 0.3606, 0.7048, 0.5141], ["B", 0.8154, 0.152, 0.4625], ["Al", 0.0648, 0.015, 0.8435], ["O", 0.9134, 0.631, 0.6483], ["Al", 0.5202, 0.8387, 0.4172], ["O", 0.7979, 0.1833, 0.3495], ["O", 0.6463, 0.123, 0.1609], ["B", 0.8215, 0.3138, 0.7086], ["O", 0.9905, 0.6044, 0.8314], ["O", 0.0881, 0.0943, 0.5612], ["O", 0.0007, 0.9199, 0.7513], ["O", 0.1928, 0.7397, 0.0857], ["B", 0.2927, 0.9375, 0.8944], ["O", 0.9748, 0.7622, 0.3953], ["B", 0.7706, 0.1064, 0.7162], ["O", 0.779, 0.2222, 0.0305], ["Al", 0.6677, 0.2186, 0.2723], ["Al", 0.5815, 0.0341, 0.8368], ["O", 0.0709, 0.15, 0.7785], ["B", 0.3407, 0.1107, 0.9988], ["Al", 0.211, 0.6114, 0.013], ["O", 0.8491, 0.5931, 0.2774], ["O", 0.2111, 0.9453, 0.5163], ["O", 0.9222, 0.4273, 0.1265], ["B", 0.9071, 0.6425, 0.7666], ["O", 0.366, 0.0235, 0.9274], ["O", 0.9501, 0.3858, 0.3586], ["O", 0.3928, 0.2971, 0.7334], ["O", 0.1445, 0.2981, 0.1561], ["B", 0.2534, 0.1137, 0.297], ["O", 0.9712, 0.2021, 0.1863], ["O", 0.2685, 0.6125, 0.4509], ["O", 0.3998, 0.4913, 0.7838], ["O", 0.8796, 0.0652, 0.6945], ["O", 0.6312, 0.0758, 0.9734], ["B", 0.7175, 0.1211, 0.0543], ["B", 0.8693, 0.9739, 0.993], ["O", 0.7361, 0.4325, 0.954], ["O", 0.8977, 0.2, 0.5201], ["B", 0.9962, 0.5757, 0.5946], ["B", 0.4116, 0.4742, 0.053], ["B", 0.0478, 0.7579, 0.3126], ["O", 0.3382, 0.5588, 0.0543], ["O", 0.1257, 0.4025, 0.8393], ["O", 0.639, 0.7399, 0.6739], ["B", 0.1396, 0.7483, 0.1808], ["B", 0.0183, 0.44, 0.4285], ["O", 0.9993, 0.2736, 0.9721], ["O", 0.1232, 0.417, 0.4555], ["O", 0.2513, 0.1792, 0.0072], ["O", 0.7073, 0.5362, 0.1489], ["O", 0.4463, 0.2076, 0.5235], ["O", 0.6358, 0.9002, 0.5021], ["O", 0.6706, 0.6894, 0.957], ["O", 0.1283, 0.8293, 0.266], ["O", 0.2949, 0.4255, 0.6219], ["Al", 0.6385, 0.6799, 0.8051], ["Al", 0.312, 0.2548, 0.1277], ["O", 0.8493, 0.8763, 0.6246], ["O", 0.523, 0.5032, 0.0098], ["B", 0.3607, 0.4144, 0.7117], ["O", 0.6622, 0.5511, 0.3444], ["O", 0.1006, 0.5506, 0.6372], ["Al", 0.5371, 0.0425, 0.0912], ["O", 0.5493, 0.0606, 0.4387], ["Al", 0.6048, 0.6184, 0.0696], ["Al", 0.3574, 0.6363, 0.7851], ["B", 0.645, 0.0151, 0.4815], ["Al", 0.0546, 0.3831, 0.0609], ["O", 0.3697, 0.8517, 0.4434], ["O", 0.1372, 0.1225, 0.2674], ["O", 0.095, 0.5257, 0.0597], ["O", 0.3215, 0.1966, 0.2637], ["O", 0.5412, 0.7106, 0.1591], ["Al", 0.9607, 0.5799, 0.143], ["O", 0.7784, 0.4179, 0.6945], ["B", 0.5155, 0.1767, 0.4401], ["O", 0.5489, 0.3049, 0.8677], ["B", 0.681, 0.4818, 0.6787]]}, "structure_after_r2scan": {"lattice_angstrom": [[11.833, -0.01, -0.038], [-0.01, 11.637, 0.09], [-0.038, 0.09, 12.011]], "sites_fractional": [["Al", 0.8742, 0.6482, 0.4087], ["Al", 0.1152, 0.5392, 0.7901], ["B", 0.0935, 0.2069, 0.2082], ["O", 0.4822, 0.7039, 0.8404], ["O", 0.9379, 0.298, 0.7195], ["Al", 0.9205, 0.1659, 0.0427], ["B", 0.7337, 0.5554, 0.2573], ["Al", 0.8155, 0.7302, 0.953], ["O", 0.2768, 0.0867, 0.6398], ["O", 0.7544, 0.6937, 0.4792], ["O", 0.7506, 0.3307, 0.2186], ["Al", 0.6032, 0.4389, 0.899], ["O", 0.3801, 0.38, 0.083], ["O", 0.752, 0.2169, 0.7194], ["O", 0.4926, 0.137, 0.7677], ["O", 0.5622, 0.865, 0.285], ["O", 0.8948, 0.675, 0.0565], ["B", 0.4576, 0.8193, 0.8561], ["B", 0.4835, 0.2515, 0.8009], ["O", 0.8133, 0.6891, 0.8101], ["Al", 0.2127, 0.5069, 0.5346], ["O", 0.6369, 0.501, 0.5774], ["O", 0.5115, 0.9089, 0.1011], ["O", 0.6269, 0.5259, 0.775], ["O", 0.3399, 0.6945, 0.6546], ["Al", 0.7736, 0.3964, 0.0839], ["O", 0.3426, 0.8362, 0.8674], ["O", 0.9621, 0.5378, 0.4846], ["O", 0.4226, 0.145, 0.0696], ["B", 0.2936, 0.9424, 0.4358], ["O", 0.218, 0.6246, 0.857], ["O", 0.1779, 0.9454, 0.8996], ["O", 0.5101, 0.6932, 0.4668], ["Al", 0.987, 0.1639, 0.6403], ["O", 0.831, 0.879, 0.9515], ["O", 0.5657, 0.243, 0.365], ["B", 0.1905, 0.0465, 0.5743], ["O", 0.5383, 0.8977, 0.8513], ["O", 0.3046, 0.0224, 0.3522], ["Al", 0.8853, 0.2925, 0.2736], ["Al", 0.7323, 0.8017, 0.5841], ["O", 0.8139, 0.0404, 0.0759], ["B", 0.5398, 0.8276, 0.1797], ["Al", 0.6294, 0.6012, 0.4705], ["O", 0.9624, 0.0399, 0.9604], ["O", 0.6974, 0.0235, 0.7488], ["O", 0.7419, 0.0752, 0.5078], ["Al", 0.3916, 0.1702, 0.6478], ["B", 0.9105, 0.9359, 0.6898], ["Al", 0.046, 0.2832, 0.8308], ["O", 0.0584, 0.6617, 0.2287], ["Al", 0.3625, 0.7042, 0.5155], ["B", 0.8181, 0.1545, 0.4644], ["Al", 0.0606, 0.009, 0.846], ["O", 0.9074, 0.623, 0.6492], ["Al", 0.5226, 0.8378, 0.4165], ["O", 0.8036, 0.1824, 0.3509], ["O", 0.647, 0.1273, 0.1602], ["B", 0.8207, 0.3121, 0.7111], ["O", 0.9875, 0.5954, 0.8295], ["O", 0.089, 0.0951, 0.5655], ["O", 0.9968, 0.9109, 0.7571], ["O", 0.1843, 0.7451, 0.0825], ["B", 0.2889, 0.9361, 0.8973], ["O", 0.9753, 0.7559, 0.3916], ["B", 0.773, 0.1005, 0.7176], ["O", 0.7827, 0.229, 0.0341], ["Al", 0.672, 0.2169, 0.2753], ["Al", 0.5874, 0.0347, 0.84], ["O", 0.0697, 0.1458, 0.7803], ["B", 0.3353, 0.1141, 0.997], ["Al", 0.2065, 0.6186, 0.0067], ["O", 0.8475, 0.5898, 0.2748], ["O", 0.213, 0.9478, 0.5139], ["O", 0.9222, 0.4247, 0.1267], ["B", 0.9043, 0.6368, 0.7657], ["O", 0.36, 0.0251, 0.9286], ["O", 0.9569, 0.3846, 0.3547], ["O", 0.3931, 0.2966, 0.7365], ["O", 0.1456, 0.3002, 0.1576], ["B", 0.2593, 0.1163, 0.2963], ["O", 0.9741, 0.1995, 0.186], ["O", 0.2668, 0.6146, 0.4536], ["O", 0.3925, 0.492, 0.7893], ["O", 0.8809, 0.0607, 0.6921], ["O", 0.6335, 0.0825, 0.9744], ["B", 0.7187, 0.1256, 0.0564], ["B", 0.8659, 0.9746, 0.9933], ["O", 0.7348, 0.4364, 0.954], ["O", 0.8979, 0.2046, 0.5237], ["B", 0.9918, 0.5717, 0.5949], ["B", 0.4074, 0.4847, 0.0448], ["B", 0.048, 0.7535, 0.3104], ["O", 0.3402, 0.5762, 0.0418], ["O", 0.1328, 0.3986, 0.8292], ["O", 0.64, 0.745, 0.6753], ["B", 0.1362, 0.7488, 0.1787], ["B", 0.0196, 0.4364, 0.4305], ["O", 0.0016, 0.2753, 0.9718], ["O", 0.1237, 0.414, 0.4617], ["O", 0.2437, 0.1795, 0.0089], ["O", 0.7061, 0.5339, 0.1469], ["O", 0.4548, 0.2171, 0.5287], ["O", 0.6417, 0.8962, 0.498], ["O", 0.6698, 0.6894, 0.9531], ["O", 0.1277, 0.8277, 0.2647], ["O", 0.2944, 0.4262, 0.6249], ["Al", 0.6368, 0.6818, 0.8037], ["Al", 0.3091, 0.2588, 0.1235], ["O", 0.8541, 0.8707, 0.6197], ["O", 0.5219, 0.5062, 0.0073], ["B", 0.3571, 0.415, 0.7165], ["O", 0.6616, 0.5445, 0.3412], ["O", 0.0983, 0.5524, 0.6357], ["Al", 0.5357, 0.0516, 0.0883], ["O", 0.5469, 0.0593, 0.4511], ["Al", 0.6064, 0.6198, 0.0674], ["Al", 0.3536, 0.6401, 0.7858], ["B", 0.6469, 0.0141, 0.4847], ["Al", 0.0548, 0.3833, 0.0623], ["O", 0.3736, 0.8531, 0.4471], ["O", 0.1417, 0.1234, 0.2714], ["O", 0.0944, 0.5271, 0.0557], ["O", 0.3267, 0.1987, 0.2569], ["O", 0.548, 0.7143, 0.1559], ["Al", 0.9582, 0.5794, 0.1414], ["O", 0.7747, 0.4164, 0.6967], ["B", 0.5198, 0.179, 0.4467], ["O", 0.5483, 0.305, 0.8706], ["B", 0.6774, 0.4807, 0.6789]]}, "run_times": ["r²SCAN and HSE06 on the channel's crystal in our DFT code (8 atoms): 52 s on 16 vCPUs (AMD EPYC).", "melt, quench and vibrations of the glass with PET-MAD, 6 runs (130 atoms): 977 to 2,703 s each on 4 vCPUs (AMD EPYC, Intel Xeon).", "r²SCAN relaxation of the glass in our DFT code, 6 runs (130 atoms): 220 to 573 s each on 16 vCPUs (AMD EPYC, Intel Xeon).", "levels of the glass in our DFT code, once with HSE06 and twice with dielectric-dependent PBE0, 6 runs (130 atoms): 246 to 554 s each on 16 vCPUs (AMD EPYC, Intel Xeon).", "melt and quench of the insulator on the channel with PET-MAD, 10 runs (290 atoms): 828 to 1,614 s each on 16 vCPUs (AMD EPYC, Intel Xeon).", "r²SCAN relaxation of the stack in our DFT code, 10 runs (290 atoms): 211 to 567 s each on 16 vCPUs (AMD EPYC, Intel Xeon)."]}